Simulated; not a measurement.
{"formula": "Sr2Ag4Sb3As", "space_group": "P-4m2", "property": "optical response and colour of a metal", "method": {"name": "r²SCAN+rVV10", "program": "dft", "known_error": "In our tests on 21 metals, its reflectance near 633 nm missed the measured one by 4 percentage points in the median, but by 19 to 28 in copper, TiN and AuAl₂, and in an earlier test by 38 in VN."}, "notes": ["The spectrum is that of independent particles, without local fields or spin–orbit coupling. The free electrons' damping isn't calculated, but taken as 0.1 eV. The transitions between bands are smeared by 0.1 eV, and their lifetimes, which would smooth peaks and dips, are left out.", "r²SCAN+rVV10 puts the filled d bands of Ag too high, so any transitions from them begin too low, in a true metal by some tenths of an eV.", "The lowest plasmon is taken as the first energy at which ε₁ rises through zero with an ε₂ under 2, or under 5 if that zero is sharp. The strongest peak of energy loss can lie far higher. Over 8 eV ε₁ often grazes zero, so the plasmon can be many eV wide, and another zero could have counted. Its energy hasn't been tested against measurement."], "structure": {"cell": {"a": 4.596, "c": 11.722}, "sites": [["Sr", "2g", 0, 0.5, 0.2507], ["Ag", "1a", 0, 0, 0], ["Ag", "1b", 0.5, 0.5, 0], ["Ag", "2g", 0, 0.5, 0.6321], ["Sb", "1c", 0.5, 0.5, 0.5], ["Sb", "2g", 0, 0.5, 0.8603], ["As", "1d", 0, 0, 0.5]], "relaxed_in": "r²SCAN+rVV10", "starting_structure": "a calculated one from the Alexandria database"}, "values": {"unscreened_plasma_energy_of_free_electrons_eV": 3.96, "least_unscreened_plasma_energy_over_polarisations_eV": 1.6, "polarisation_of_plasmon_and_onset": "across c", "lowest_plasmon_eV": 12.13, "interband_onset_eV": null, "reflectance_percent": {"450 nm": 39, "550 nm": 36, "633 nm": 30, "650 nm": 31}, "permittivity_at_633_nm": {"ε1": 9.2, "ε2": 6.2}, "dip_in_reflectance": {"wavelength_nm": 630, "reflectance_percent": 30}, "interband_ε2": {"0.5 eV": 37, "0.75 eV": 28, "1 eV": 12, "1.25 eV": 7.5, "1.5 eV": 5.3, "2 eV": 6.9, "3 eV": 14, "5 eV": 6.5}, "colour_CIELAB": {"L*": 66, "a*": -3, "b*": -5, "C*": 6}, "sunlight_absorbed_by_an_opaque_piece_percent": 50, "daylight_through_a_10_nm_film_percent": 43, "width_of_hyperbolic_range_eV": 0.8, "absorption_of_a_small_sphere_in_water_um2_per_um3": {"400 to 700 nm": 14, "700 to 1350 nm": 10}, "mean_interband_ε2_from_800_to_2500_nm": 16}, "ground_state": {"method": "r²SCAN+rVV10", "program": "dft", "energy_above_hull_meV_per_atom": 54, "magnetic_order": "none"}, "notes_on_the_results": {"notes": ["A reflectance is a flat surface's at normal incidence, and the colour is that of its mirror reflection in daylight. They and ε are means over polarisations. The film is free-standing, and the sunlight is AM1.5G. The sphere is far smaller than the wavelength, and a value for a range is a mean over photon energy. The dip is the lowest clear local minimum from 390 to 750 nm, and its place is only rough.", "The crystal is so anisotropic that the film is calculated from the whole tensor of ε, and not from its mean. The film's value is the daylight that passes through flat grains which are much wider than the wavelength, averaged over all their orientations, for unpolarised light that falls face on. A single crystal 10 nm thick would pass 36 to 54%, depending on its orientation. A film whose grains are far smaller than its thickness would pass 39%, by Bruggeman's effective medium. We haven't tested either model of the grains against a measured film, and grains of a size between them can give a value outside both.", "The free electrons' plasma energy is 3.96 eV (4.7 across c and 1.6 along c). The plasmon is given for light polarised across c, where the crystal conducts best. That polarisation's ε₁ first rises through zero at 1.87 eV, but with an ε₂ of 4.0 that is too damped to count as a plasmon. With such a loss a zero counts only if its width is under a fifth of its energy, and this one's width is 0.40 eV. The lowest zero that is sharp, or has little loss, is the plasmon at 12.13 eV.", "Up to 8 eV, the mean ε₂ of the transitions between bands has a local peak of 14 at 3.2 eV. For light polarised across c, the ε₂ of the transitions between bands is already over 1 at 0.3 eV, the lowest energy that is looked at, so no onset is given. A clear window, in which it stays under 1 just above the plasmon, is looked for only where the plasmon lies under 5 eV.", "At 633 nm, by axis, ε is 1.7 + 4.2i across c and 24 + 10i along c. Depending on the polarisation, it reflects 22% across c and 46% along c, a contrast of 24 points.", "Between 0.5 and 5 eV, a small sphere of it in water absorbs with its most prominent peak at 1.74 eV, where its cross-section for each volume is 29 μm² per μm³ and ε is −2.8 + 4.3i for the polarisation that absorbs most. By 5 eV that cross-section has risen further, to 81. The sphere's plasmon needs ε₁ near −3.5 and a small ε₂.", "From 0.83 eV to 1.63 eV the crystal is hyperbolic: ε₁ is negative for one polarisation and positive for another, and in both larger in size than ε₂. The loss matters least at 0.90 eV, where ε is −34 + 21i across c and 7.8 + 4.8i along c. Its lower end is set by the positive ε₁, and just beyond it ε is 5.8 + 6.0i along c. Its upper end is set by the negative ε₁, and just beyond it ε is −5.0 + 5.0i across c."]}, "run_times": {"this_property": ["r²SCAN+rVV10 single point with independent-particle optics (10 atoms, 256 k-points, 128-point k-mesh for the optics, 158 bands, k·p interpolation between the k-points): 2.4 min on 4 vCPUs (AMD EPYC)."]}}